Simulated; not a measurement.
{"formula": "LuOF", "space_group": "P2_1/c", "property": "band gap", "method": {"name": "HSE06, without phonons or spin–orbit coupling, but for the values that name the coupling", "program": "dft"}, "notes": ["The change that spin–orbit coupling makes to the gap is from HSE06 made self-consistent with it.", "Coordinates of k are in the reciprocal axes of the conventional cell."], "structure": {"cell": {"a": 5.471, "b": 5.394, "c": 5.489, "beta": 99.86}, "sites": [["Lu", "4e", 0.1935, 0.0261, 0.2867], ["O", "4e", 0.0395, 0.7471, 0.5105], ["F", "4e", 0.4444, 0.1786, 0.6513]], "relaxed_in": "r²SCAN", "starting_structure": "a calculated one from the Materials Project"}, "values": {"band_gap_eV": 6.44, "gap_type": "indirect", "valence_top_at": "zone-boundary point k = (0, 0, 0.5)", "conduction_bottom_at": "Γ", "least_direct_gap_eV": 6.55, "least_direct_gap_at": "Γ", "band_gap_with_spin_orbit_eV": 6.43, "least_direct_gap_with_spin_orbit_eV": 6.52}, "ground_state": {"method": "r²SCAN", "program": "dft", "energy_above_hull_meV_per_atom": 0, "band_gap_eV": 5.21, "magnetic_order": "none"}, "notes_on_the_results": {"on_the_method": {"known_error": "In our tests on 19 crystals other than halides to which it gave over 6 eV, HSE06 missed the measured gap, mostly an edge of absorption, by 0.65 eV on average, and was usually too narrow."}}, "run_times": {"this_property": ["HSE06 single point with band energies (12 atoms, 36 k-points, bands at 6 k-points): 18 s on 16 vCPUs (AMD EPYC).", "r²SCAN+SOC single point with band energies (12 atoms, 36 k-points, with a search for the band edges over many further k-points): 10 s on 16 vCPUs (AMD EPYC).", "HSE06+SOC single point with band energies (12 atoms, 36 k-points, bands at 2 k-points): 1.7 min on 16 vCPUs (Intel Xeon).", "Together these used 35 vCPU-minutes."]}}